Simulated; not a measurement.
{"formula": "C24H22Cu2I2N4", "space_group": "P-1", "property": "relaxed structure and formation energy", "method": {"name": "r²SCAN+rVV10", "program": "dft", "known_error": "On molecular and organic crystals with hydrogen in our tests, none with a Hubbard U, it put 14 formation energies 0.1 eV per atom below their measured enthalpies, and made volumes 5% too small, on average. Its competing phases and elements may have used any of our builds. Put on one zero, their energies agreed within 0.13 meV per atom in nine of ten, but about one magnetic run in fifty ended in another state."}, "notes": ["The values with spin–orbit coupling rest on a further run, with no atom moved. All the others leave it out.", "The hull is built from a list of measured and predicted phases of these elements, in the same method. Most of those were relaxed by a learned potential and then loosely by DFT, which in a few left the potential's cell as it was.", "In our tests the cohesive energies of 22 transition metals missed by 0.4 eV per atom on average, and a compound carries its elements' errors in proportion.", "The formation energy leaves out zero-point energy, which matters with so much hydrogen.", "An organic compound can lie far above the hull and still keep, since its bonds change only over high barriers.", "The groups are judged by their atoms' distances, and leave out bonds to metals.", "A label such as N1 counts that element's sites, in the structure's order.", "The formation energy is relative to N₂ molecules, H₂ molecules, fcc Cu, graphite and solid I₂.", "Our list of phases has no other structure of this formula, so none was compared.", "r²SCAN binds monovalent Cu in halides too weakly against divalent Cu and the metal, by 0.3 to 0.5 eV for each Cu atom in our tests against measurement. So it makes the real CuCl, CuBr and CuI unstable, and halides with less Cu too stable.", "r²SCAN+rVV10 puts Cu's and Ag's filled d levels too high, so such a compound's gap is typically 0.6 to 1.1 eV too narrow, and can close."], "values": {"formation_energy_eV_per_atom": -0.054, "energy_above_hull_meV_per_atom": 158, "cohesive_energy_eV_per_atom": 4.99, "band_gap_eV": 2.17, "gap_is_direct": false, "least_direct_gap_eV": 2.22, "density_g_per_cm3": 2.23, "volume_Å3_per_atom": 10.29, "magnetic_order": "none", "formation_energy_with_spin_orbit_eV_per_atom": -0.053, "band_gap_with_spin_orbit_eV": 2.15, "least_direct_gap_with_spin_orbit_eV": 2.2, "covalent_groups_of_non_metals_per_formula_unit": {"C24H22N4": 1}, "dimensions_of_bonding": 1, "is_polar": false, "nearest_neighbours_Å": {"H–C": 1.08, "N–C": 1.33, "C–C": 1.39, "N–Cu": 1.94, "Cu–I": 2.54}, "neighbours": {"N1": "2 C at 1.33 and 1.38 Å (106° apart) and 1 Cu at 1.94 Å", "N2": "3 C (1 at 1.36, 1 at 1.38 and 1 at 1.45 Å)", "H1, H2, H3, H4, H5, H6, H7, H8, H9, H10 and H11": "1 C at 1.08 to 1.10 Å", "Cu": "1 N at 1.94 Å, 1 Cu at 2.42 Å and 2 I at 2.54 and 2.58 Å [CuNI₂, flat, with angles of 116, 121 and 124°]", "C1": "2 H at 1.09 and 1.10 Å (107° apart) and 2 C at 1.48 and 1.52 Å (C–C–C 114°)", "C2": "2 N at 1.33 and 1.36 Å and 1 C at 1.48 Å", "C3": "3 H at 1.09 Å and 1 N at 1.45 Å", "C4 and C5": "1 N at 1.38 Å and 2 C at 1.39 to 1.41 Å", "C6, C7, C8, C9, C11 and C12": "1 H at 1.08 to 1.09 Å and 2 C at 1.39 to 1.40 Å (C–C–C 116 to 122°)", "C10": "3 C (1 at 1.39, 1 at 1.40 and 1 at 1.52 Å)", "I": "2 Cu at 2.54 and 2.58 Å (56° apart)"}, "lowest_mixture_of_other_formulas": [{"formula": "C", "share_of_atoms": 0.407}, {"formula": "NH4I", "space_group": "P4/nmm", "share_of_atoms": 0.222, "formation_energy_eV_per_atom": -0.499, "structure_is_from": "the Materials Project"}, {"formula": "CH4", "space_group": "I-43m", "share_of_atoms": 0.185, "formation_energy_eV_per_atom": -0.258, "structure_is_from": "the Materials Project"}, {"formula": "NH3", "space_group": "P2_13", "share_of_atoms": 0.148, "formation_energy_eV_per_atom": -0.365, "structure_is_from": "the Materials Project"}, {"formula": "Cu", "share_of_atoms": 0.037}], "energy_above_that_mixture_meV_per_atom": 158}, "structure": {"cell": {"a": 6.899, "b": 8.633, "c": 10.395, "alpha": 66.49, "beta": 86.43, "gamma": 78.12}, "sites": [["N", "2i", 0.1855, 0.2805, 0.256], ["N", "2i", 0.2244, 0.5426, 0.1098], ["H", "2i", 0.0506, 0.6283, 0.3217], ["H", "2i", 0.0629, 0.4113, 0.4365], ["H", "2i", 0.095, 0.8051, 0.0126], ["H", "2i", 0.2454, 0.0143, 0.155], ["H", "2i", 0.2214, 0.7503, 0.4357], ["H", "2i", 0.3504, 0.7481, 0.9799], ["H", "2i", 0.2947, 0.6129, 0.8157], ["H", "2i", 0.3126, 0.0794, 0.901], ["H", "2i", 0.2792, 0.7499, 0.1455], ["H", "2i", 0.3295, 0.3728, 0.7355], ["H", "2i", 0.4854, 0.2518, 0.4409], ["Cu", "2i", 0.0793, 0.104, 0.4089], ["C", "2i", 0.1463, 0.5003, 0.359], ["C", "2i", 0.1848, 0.4402, 0.2428], ["C", "2i", 0.2365, 0.7229, 0.0587], ["C", "2i", 0.2298, 0.278, 0.125], ["C", "2i", 0.25, 0.444, 0.0307], ["C", "2i", 0.2558, 0.143, 0.0809], ["C", "2i", 0.2843, 0.4836, 0.8889], ["C", "2i", 0.2922, 0.1809, 0.9398], ["C", "2i", 0.3027, 0.3487, 0.8451], ["C", "2i", 0.3319, 0.5013, 0.4292], ["C", "2i", 0.3437, 0.6398, 0.4637], ["C", "2i", 0.4906, 0.3613, 0.4662], ["I", "2i", 0.2003, 0.0081, 0.6601]], "relaxed_in": "r²SCAN+rVV10", "before_relaxation": {"source": "a measured one from the Crystallography Open Database", "space_group": "P-1", "cell": {"a": 7.146, "b": 8.772, "c": 10.462, "alpha": 67.49, "beta": 87.84, "gamma": 78.5}, "sites": [["N", "2i", 0.1909, 0.2803, 0.2565], ["N", "2i", 0.2206, 0.5377, 0.1159], ["H", "2i", 0.0736, 0.6027, 0.3326], ["H", "2i", 0.0865, 0.4155, 0.4348], ["H", "2i", 0.0997, 0.7771, 0.0808], ["H", "2i", 0.2478, 0.0412, 0.1358], ["H", "2i", 0.2481, 0.7267, 0.4396], ["H", "2i", 0.2491, 0.7596, 0.9711], ["H", "2i", 0.285, 0.5908, 0.8357], ["H", "2i", 0.3086, 0.1036, 0.905], ["H", "2i", 0.3191, 0.7341, 0.1195], ["H", "2i", 0.3198, 0.3738, 0.7572], ["H", "2i", 0.4819, 0.2682, 0.4508], ["Cu", "2i", 0.0877, 0.1054, 0.4065], ["C", "2i", 0.1547, 0.4913, 0.3652], ["C", "2i", 0.1866, 0.4354, 0.2464], ["C", "2i", 0.2223, 0.7176, 0.0677], ["C", "2i", 0.232, 0.2802, 0.1252], ["C", "2i", 0.2482, 0.4427, 0.0359], ["C", "2i", 0.2556, 0.1503, 0.0769], ["C", "2i", 0.2788, 0.4819, 0.8958], ["C", "2i", 0.2905, 0.1886, 0.9394], ["C", "2i", 0.2993, 0.3519, 0.8503], ["C", "2i", 0.3348, 0.497, 0.4323], ["C", "2i", 0.3496, 0.6347, 0.4637], ["C", "2i", 0.488, 0.3621, 0.4701], ["I", "2i", 0.1854, 0.0078, 0.661]]}}, "measured": ["Measured at an unlisted temperature: a = 7.146 Å, b = 8.772 Å, c = 10.462 Å, α = 67.49°, β = 87.84° and γ = 78.50° (Samai and Biradha, Crystal Growth & Design, 2011; COD 4501433). The relaxed volume is 6.4% smaller. In the measured cell, the relaxed fractional coordinates put every atom but H within 0.14 Å of its measured place, and every H within 0.72 Å. A measured place of H is often rough, above all where it was found with X-rays, which hardly see H and put it too near the atom that it is bonded to."], "notes_on_the_results": {"notes": ["DFT reaches this structure both by itself and after a learned potential has taken the relaxation's first steps. No distortion of lower symmetry was looked for, except any that an order of spins or orbitals brings, so the crystal may be unstable against one.", "Its volume ends 6% smaller than in the measured structure from which it began. The calculation leaves out thermal and zero-point expansion.", "Through its 1 N and 2 I, Cu shares an edge with 1 Cu. That count leaves out C.", "The strongest bonds, judged by their lengths, form chains, and the shortest contact between those is H–H at 2.29 Å. Between atoms other than H it is C–C at 3.25 Å.", "No moments survive from a start with parallel spins.", "The band gap is indirect, from the zone-boundary point k = (0, 0.5, 0) to the zone-boundary point k = (0.5, 0.5, 0.5). The least direct gap lies at a point near k = (0.41, 0.19, −0.37). Here k is in the reciprocal axes of the conventional cell."]}, "run_times": {"relaxation_and_ground_state": ["The learned potential PET-MAD, first guess at the structure, which DFT may not use (54 atoms): 56 s on 4 vCPUs (AMD EPYC).", "r²SCAN+rVV10 single point, 3 runs (54 atoms): from 9 s (12 k-points) to 23 s (24 k-points, spin-polarised) on 16 vCPUs (AMD EPYC), summing to 47 s.", "r²SCAN+rVV10 relaxation, 5 runs (54 atoms): from 15 s (24 k-points, 2 steps) to 42 s (18 k-points, 14 steps) on 16 vCPUs (AMD EPYC), summing to 2.2 min.", "r²SCAN+rVV10 single point with band energies, 3 runs (54 atoms, 24 k-points): from 10 s (bands at 15 k-points) to 40 s (bands at 93 k-points) on 16 vCPUs (AMD EPYC), summing to 72 s.", "r²SCAN+rVV10+SOC single point with band energies (54 atoms, 12 k-points, bands at 13 k-points): 27 s on 16 vCPUs (AMD EPYC).", "Together these used 78 vCPU-minutes."]}}